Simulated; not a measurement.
{"formula": "CsMnP", "space_group": "P4/nmm", "property": "phonon spectrum", "method": {"name": "harmonic phonons by finite displacements in r²SCAN+rVV10", "program": "The DFT code for the forces and phonopy 4.13 for the interpolation, with our own scripts for the force constants and sums", "known_error": "In our tests of r²SCAN on magnetic insulators, mostly with a U, the highest optical frequency at Γ, without any longitudinal shift, was typically 1% from the measured one and at worst 35% (17 crystals), and the entropy, which lacks the spins' part, up to 22% too low (4)."}, "notes": ["The force constants are from frozen waves at 6 distinct wavevectors, on a superlattice that is at least 8 Å across.", "In its magnetic state the force constants repeat in a cell 2 times the primitive one, in which modes are counted.", "The LO–TO splitting is from Born charges and ε∞ found by perturbation theory with PBEsol+U, on the crystal as relaxed in PBEsol+U, with a U of 3.9 eV on Mn, so the longitudinal modes and the highest frequency are less sure than the rest.", "The modes are counted in a larger cell than the crystal's primitive one, and each wave holds several of the crystal's own. So Γ, the zone's boundary and a wave that doubles the cell are here the larger cell's, and no frequency counts as the crystal's value at one of those.", "The sums over the modes are given whether or not the crystal survives to each temperature, and leave out anharmonicity, thermal expansion and the spins' part.", "An instability between the calculated wavevectors could be missed, as could a weak one to a uniform strain.", "The Debye temperature is that of a Debye spectrum with the same mean frequency, and can lie far from the usual one, which rests on the sound waves.", "Wavevectors q are in the reciprocal axes of the conventional cell.", "The remaining notes are on the crystal's structure and ground state.", "Without a U, the gap in r²SCAN+rVV10 of a compound with moments on an open d shell can be several times too narrow.", "r²SCAN+rVV10 can choose the wrong magnetic order, or give one to a crystal that really has none."], "caution": "Some of these results are doubtful; see the notes after them.", "values": {"has_imaginary_modes": false, "highest_frequency_cm-1": 319, "dispersion_in_the_larger_cell_cm-1": {"(ζ, 0, 0)": {"ζ = 0": [0, 0, 0, 29, 29, 33, 52, 52, 63, 63, 73, 86, 87, 89, 89, 91, 111, 130, 155, 155, 155, 155, 166, 166, 257, 258, 270, 270, 270, 270, 274, 274, 274, 294, 302, 319], "ζ = 1/4*": [33, 44, 48, 53, 53, 55, 61, 62, 62, 71, 74, 82, 97, 97, 115, 116, 116, 121, 148, 148, 168, 168, 172, 174, 249, 250, 269, 270, 271, 271, 274, 274, 281, 283, 298, 307], "ζ = 1/2": [57, 57, 59, 59, 59, 59, 59, 59, 76, 76, 81, 81, 126, 126, 126, 126, 127, 127, 128, 128, 183, 183, 183, 183, 257, 257, 258, 258, 272, 272, 272, 272, 277, 277, 278, 278]}, "(ζ, ζ, 0)": {"ζ = 0": [0, 0, 0, 29, 29, 33, 52, 52, 63, 63, 73, 86, 87, 89, 89, 91, 111, 130, 155, 155, 155, 155, 166, 166, 257, 258, 270, 270, 270, 270, 274, 274, 274, 294, 302, 319], "ζ = 1/4*": [50, 52, 55, 58, 59, 63, 66, 67, 69, 70, 78, 85, 115, 115, 116, 116, 135, 137, 160, 160, 162, 162, 169, 170, 249, 249, 263, 263, 268, 269, 269, 270, 279, 281, 296, 300], "ζ = 1/2": [61, 61, 62, 62, 74, 74, 76, 76, 76, 76, 76, 76, 136, 136, 136, 136, 163, 163, 163, 163, 165, 165, 165, 165, 260, 260, 260, 260, 266, 266, 266, 266, 272, 272, 272, 272]}, "(0, 0, ζ)": {"ζ = 0": [0, 0, 0, 29, 29, 33, 52, 52, 63, 63, 73, 86, 87, 87, 89, 89, 124, 130, 155, 155, 155, 155, 166, 166, 257, 258, 270, 270, 270, 270, 274, 274, 274, 274, 302, 307], "ζ = 1/8*": [10, 10, 11, 26, 26, 29, 54, 54, 62, 62, 76, 84, 87, 87, 89, 89, 125, 129, 155, 155, 155, 155, 165, 166, 257, 258, 270, 270, 270, 270, 274, 274, 274, 274, 302, 305], "ζ = 1/4": [18, 18, 18, 18, 21, 21, 58, 58, 58, 58, 80, 80, 88, 88, 88, 88, 127, 127, 155, 155, 155, 155, 165, 166, 257, 257, 270, 270, 270, 270, 274, 274, 274, 274, 302, 302]}}, "density_of_states": {"bin_width_cm-1": 20, "percent_of_modes": [0, 2, 11, 17, 5, 5, 9, 6, 11, 1, 0, 0, 7, 21, 5, 1]}, "mean_frequency_cm-1": 159, "mean_frequency_by_element_cm-1": {"Cs": 68, "Mn": 171, "P": 238}, "debye_temperature_of_the_mean_frequency_K": 305, "widest_gap_cm-1": 65, "branch_groups": [{"branches": 24, "range_cm-1": [0, 184], "kinetic_energy_percent": {"Cs": 50, "Mn": 39, "P": 11}}, {"branches": 12, "range_cm-1": [249, 319], "kinetic_energy_percent": {"P": 78, "Mn": 22}}], "zero_point_energy_meV_per_atom": 29.6, "vibrational_free_energy_meV_per_atom": {"50 K": 29, "100 K": 23, "200 K": 1, "298 K": -32, "600 K": -176, "1000 K": -427}, "vibrational_entropy_J_per_K_mol_atoms": {"50 K": 5.5, "100 K": 14.3, "200 K": 27.7, "298 K": 36.8, "600 K": 53.7, "1000 K": 66.3}, "isochoric_heat_capacity_J_per_K_mol_atoms": {"50 K": 9.0, "100 K": 16.3, "200 K": 21.9, "298 K": 23.5, "600 K": 24.6, "1000 K": 24.8}, "isochoric_specific_heat_at_298_K_J_per_g_K": 0.322, "mean_on_site_force_constant_N_per_m": {"Cs": 41, "Mn": 107, "P": 110}, "rms_displacement_along_one_axis_at_298_K_Å": {"Cs": 0.123, "Mn": 0.096, "P": 0.098}, "rms_displacement_along_one_axis_at_0_K_Å": {"Cs": 0.045, "Mn": 0.046, "P": 0.052}, "rms_displacement_by_axis_at_298_K_Å": {"Cs": {"c": 0.116, "perpendicular to c": 0.127}, "Mn": {"c": 0.108, "perpendicular to c": 0.09}, "P": {"c": 0.111, "perpendicular to c": 0.091}}}, "structure": {"origin_choice": 2, "cell": {"a": 4.222, "c": 8.854}, "sites": [["Cs", "2c", 0.25, 0.25, 0.3483], ["Mn", "2a", 0.75, 0.25, 0], ["P", "2c", 0.25, 0.25, 0.8519]], "relaxed_in": "r²SCAN+rVV10", "starting_structure": "a measured one from the Crystallography Open Database"}, "ground_state": {"method": "r²SCAN+rVV10", "program": "dft", "energy_above_hull_meV_per_atom": 0, "magnetic_order": "antiferromagnetic"}, "notes_on_the_results": {"notes": ["At Γ the optical modes are at 29 (×2), 33, 52 (×2), 63 (×2), 73, 86, 87 (×2), 89 (×2), 111, 130, 155 (×2), 155 (×2), 166 (×2), 257, 258, 270 (×2), 270 (×2), 274 (×2), 274 (×2), 294 and 302 cm⁻¹. That is without the field of a longitudinal wave, with which the highest is 319 cm⁻¹.", "On the zone's boundary, where a wave doubles the cell, the lowest mode at each point is 18 cm⁻¹ at q = (0, 0, 1/4), 57 cm⁻¹ at q = (1/2, 0, 0), 58 cm⁻¹ at q = (1/2, 0, 1/4), 61 cm⁻¹ at q = (1/2, 1/2, 0) and 61 cm⁻¹ at q = (1/2, 1/2, 1/4). The softest has 59% of its kinetic energy on Cs, 26% on Mn and 15% on P, and moves the atoms mostly perpendicular to c.", "The displacements are rough, since they rest on long waves that slide layers, chains or molecules past one another.", "The forces are those of its calculated antiferromagnetic order at 0 K.", "The dispersion's lines are in the reciprocal axes of the conventional cell, and run from Γ up to the wave that doubles the cell in which modes are counted, so each point also has the modes that are folded onto it. A point with * is interpolated, which is least sure for the lowest branches, and can make a real mode imaginary. At ζ = 0 the longitudinal modes have their shift for that direction. On a superlattice under 10 Å across, a low mode with * can be off by half or more, as one was in our test of HfVGe."]}, "run_times": {"this_property": ["r²SCAN+rVV10 single point, 34 runs (spin-polarised): from 24 s (24 atoms, 128 k-points) to 2.6 min (48 atoms, 64 k-points) on 16 vCPUs (AMD EPYC), summing to 61 min.", "PBEsol+U single point (24 atoms, 32 k-points, spin-polarised): 20 s on 4 vCPUs (AMD EPYC).", "PBEsol+U single point (24 atoms, 72 k-points, spin-polarised): 14 s on 16 vCPUs (AMD EPYC).", "PBEsol+U relaxation (24 atoms, 32 k-points, spin-polarised, 6 steps): 17 s on 16 vCPUs (AMD EPYC).", "PBEsol+U single point with band energies, 2 runs (24 atoms, 72 k-points, spin-polarised): 14 s (bands at 6 k-points) and 28 s (bands at 34 k-points) on 16 vCPUs (AMD EPYC).", "PBEsol+U DFPT permittivity and Born charges with their ground state (24 atoms, 49 k-points, further k-points of its own for the field's response, spin-polarised): 97 s on 16 vCPUs (AMD EPYC).", "phonopy, phonon spectrum and thermal properties from given force constants (12 atoms): 2 s on 4 vCPUs (AMD EPYC).", "phonopy, phonon density of states from given force constants (12 atoms): 2 s on 4 vCPUs (AMD EPYC).", "phonopy, phonon dispersion from given force constants (12 atoms): 2 s on 4 vCPUs (AMD EPYC).", "Together these used 17 vCPU-hours."]}}